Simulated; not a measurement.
{"series": "F on P's site in different crystals", "what_changes": "the host, in order of its band gap", "about": "These values are gathered from the members' own records, and the series may have further members that aren't given here. A pair of members is compared in the methods that have both. The methods disagree on it if two put it in opposite orders, each by more than any stated margin, and it's otherwise too close to tell if one is within that margin. Signs are counted likewise. A percentage is null where the mean size is within the margin. Agreement between methods doesn't show that they're right.", "quantities": [{"quantity": "the donor level, at which it stops being positive, in eV below the conduction-band bottom", "methods_and_checks": ["Each member is one guest atom in a supercell at one k-point, corrected for the cell's size, and usually by a larger cell in r²SCAN, which in narrow gaps has four. With VASP its structures were searched for in PBEsol and relaxed in r²SCAN, with rVV10 where that is named. The hybrids HSE06 and DD-RSH-CAM, in our DFT code, start mainly from those and from each other's, and r²SCAN's levels are set against HSE06's band edges, so the three aren't independent. Spin–orbit coupling is left out. Where an element has several sites, members may be on different ones. A value that isn't settled is left out, and the members' own records have further doubts. On 104 measured levels r²SCAN was 14% of the gap off on average, which passed our mark. It missed on 3d metals on a site and in Ge. On 105 measured levels HSE06 was 13% of the gap off on average, which passed our mark. It missed on 3d metals on a site, on interstitials and in Ge. On 98 measured levels DD-RSH-CAM was 16% of the gap off on average, which passed our mark. It missed on 3d metals on a site, on interstitials, in Ge, on single acceptors, on interstitial hydrogen and on 3d metals. The tests of the method as it's run here weren't blind: the calculation, and our rules for which values count, were refined after results on those cases had been seen, though nothing was fitted to them. In earlier blind tests against measurement, all three passed our mark on hydrogen and missed it on single donors, and r²SCAN passed it on 3d metals and missed it on single acceptors. A level in the gap is never negative, so the tally of signs says nothing here."], "members": [{"member": "In4AsP3 (P-43m)", "note": "It is (+2/0) in each method.", "r²SCAN+rVV10": 0.73, "HSE06": 0.6, "DD-RSH-CAM": 0.66}, {"member": "InP (F-43m)", "note": "It is (+2/0) in each method.", "r²SCAN+rVV10": 0.83, "HSE06": 0.69, "DD-RSH-CAM": 0.75}, {"member": "BP (F-43m)", "r²SCAN": 1.12, "HSE06": 1.16, "DD-RSH-CAM": 1.2}, {"member": "GaP (F-43m)", "note": "It is (+2/0) in each method.", "r²SCAN": 1.52, "HSE06": 1.46, "DD-RSH-CAM": 1.54}, {"member": "Ga3AlP4 (P-43m)", "note": "It is (+2/0) in each method.", "r²SCAN": 1.34, "HSE06": 1.29, "DD-RSH-CAM": 1.39}, {"member": "InAlP2 (P-4m2)", "note": "It is (+2/0) in each method.", "r²SCAN": 1.62, "HSE06": 1.56, "DD-RSH-CAM": 1.63}, {"member": "AlP (F-43m)", "note": "It is (+2/0) in HSE06 and DD-RSH-CAM.", "r²SCAN": 1.06, "HSE06": 1.1, "DD-RSH-CAM": 1.22}, {"member": "GaAl3P4 (P-43m)", "note": "It is (+2/0) in each method.", "r²SCAN": 1.23, "HSE06": 1.23, "DD-RSH-CAM": 1.32}, {"member": "InAl3P4 (P-43m)", "note": "It is (+2/0) in each method.", "r²SCAN": 1.51, "HSE06": 1.49, "DD-RSH-CAM": 1.58}], "agreement": {"margin": 0.05, "all methods": {"on_each_member's_sign": {"agree": 9, "disagree": 0}, "on_each_pair's_order": {"agree": 33, "disagree": 0, "too_close_to_tell": 3}}, "DD-RSH-CAM against HSE06": {"on_each_member's_sign": {"agree": 9, "disagree": 0}, "on_each_pair's_order": {"agree": 33, "disagree": 0, "too_close_to_tell": 3}, "mean_difference": 0.0789, "mean_absolute_difference_as_percent_of_the_mean_size": 6.7, "mean_absolute_difference_in_changes_between_members_as_percent_of_their_mean_size": 7.3}, "r²SCAN against HSE06": {"on_each_member's_sign": {"agree": 7, "disagree": 0}, "on_each_pair's_order": {"agree": 20, "disagree": 0, "too_close_to_tell": 1}, "mean_difference": 0.0157, "mean_absolute_difference_as_percent_of_the_mean_size": 2.9, "mean_absolute_difference_in_changes_between_members_as_percent_of_their_mean_size": 24.2}, "r²SCAN+rVV10 against HSE06": {"on_each_member's_sign": {"agree": 2, "disagree": 0}, "on_each_pair's_order": {"agree": 1, "disagree": 0}, "mean_difference": 0.135, "mean_absolute_difference_as_percent_of_the_mean_size": 20.9, "mean_absolute_difference_in_changes_between_members_as_percent_of_their_mean_size": 11.1}}}, {"quantity": "the acceptor level, at which it turns negative, in eV above the valence-band top", "methods_and_checks": ["Each member is one guest atom in a supercell at one k-point, corrected for the cell's size, and usually by a larger cell in r²SCAN, which in narrow gaps has four. With VASP its structures were searched for in PBEsol and relaxed in r²SCAN, with rVV10 where that is named. The hybrids HSE06 and DD-RSH-CAM, in our DFT code, start mainly from those and from each other's, and r²SCAN's levels are set against HSE06's band edges, so the three aren't independent. Spin–orbit coupling is left out. Where an element has several sites, members may be on different ones. A value that isn't settled is left out, and the members' own records have further doubts. On 104 measured levels r²SCAN was 14% of the gap off on average, which passed our mark. It missed on 3d metals on a site and in Ge. On 105 measured levels HSE06 was 13% of the gap off on average, which passed our mark. It missed on 3d metals on a site, on interstitials and in Ge. On 98 measured levels DD-RSH-CAM was 16% of the gap off on average, which passed our mark. It missed on 3d metals on a site, on interstitials, in Ge, on single acceptors, on interstitial hydrogen and on 3d metals. The tests of the method as it's run here weren't blind: the calculation, and our rules for which values count, were refined after results on those cases had been seen, though nothing was fitted to them. In earlier blind tests against measurement, all three passed our mark on hydrogen and missed it on single donors, and r²SCAN passed it on 3d metals and missed it on single acceptors. A level in the gap is never negative, so the tally of signs says nothing here."], "members": [{"member": "In4AsP3 (P-43m)", "note": "None was found in each method."}, {"member": "InP (F-43m)", "note": "None was found in each method."}, {"member": "BP (F-43m)", "r²SCAN": 1.72, "HSE06": 1.77, "DD-RSH-CAM": 1.83}, {"member": "GaP (F-43m)", "note": "It is (0/−2) in each method.", "r²SCAN": 1.92, "HSE06": 1.97, "DD-RSH-CAM": 2.03}, {"member": "Ga3AlP4 (P-43m)", "note": "It is (0/−2) in each method.", "r²SCAN": 2.1, "HSE06": 2.13, "DD-RSH-CAM": 2.2}, {"member": "InAlP2 (P-4m2)", "note": "It is (0/−2) in HSE06 and DD-RSH-CAM.", "r²SCAN": 2.17, "HSE06": 2.16, "DD-RSH-CAM": 2.21}, {"member": "AlP (F-43m)", "note": "None is counted, though there may be one, in each method."}, {"member": "GaAl3P4 (P-43m)", "note": "It is (0/−2) in DD-RSH-CAM. None was found in HSE06. None is counted, though there may be one, in r²SCAN.", "DD-RSH-CAM": 2.41}, {"member": "InAl3P4 (P-43m)", "note": "None is counted, though there may be one, in each method."}], "agreement": {"margin": 0.05, "all methods": {"on_each_member's_sign": {"agree": 4, "disagree": 0}, "on_each_pair's_order": {"agree": 5, "disagree": 0, "too_close_to_tell": 1}}, "r²SCAN against DD-RSH-CAM": {"on_each_member's_sign": {"agree": 4, "disagree": 0}, "on_each_pair's_order": {"agree": 5, "disagree": 0, "too_close_to_tell": 1}, "mean_difference": -0.09, "mean_absolute_difference_as_percent_of_the_mean_size": 4.4, "mean_absolute_difference_in_changes_between_members_as_percent_of_their_mean_size": 16.8}, "HSE06 against DD-RSH-CAM": {"on_each_member's_sign": {"agree": 4, "disagree": 0}, "on_each_pair's_order": {"agree": 5, "disagree": 0, "too_close_to_tell": 1}, "mean_difference": -0.06, "mean_absolute_difference_as_percent_of_the_mean_size": 2.9, "mean_absolute_difference_in_changes_between_members_as_percent_of_their_mean_size": 4.6}}}, {"quantity": "formation energy from the elements at 0 K, with the Fermi level in mid-gap, in eV", "methods_and_checks": ["The guest comes from its element at 0 K, and any atom that it replaces returns to its own, so no compound limits their chemical potentials. The Fermi level is in the middle of HSE06's gap, and each method has its own lowest charge there. The elements have r²SCAN's structures and magnetic orders in each method, but for weak moments and moves worth under 0.05 eV, and any change that r²SCAN found in a larger supercell is added in each. Unless it's noted otherwise, the r²SCAN and rev-vdW-DF2 values are VASP's, shifted by our DFT code's difference from it on single points in r²SCAN. The HSE06 value comes from the same code and supercells as its levels, with no dispersion forces. The rev-vdW-DF2 value comes from single points in VASP on r²SCAN's structures and spins, at each charge within 0.5 eV of the lowest in r²SCAN. HSE06's and rev-vdW-DF2's formation energies haven't been checked against measurements."], "members": [{"member": "In4AsP3 (P-43m)", "r²SCAN+rVV10": -1.81, "HSE06": -1.56, "rev-vdW-DF2": -2.04}, {"member": "InP (F-43m)", "note": "The charge in mid-gap is 0 in r²SCAN+rVV10, +2 in HSE06, 0 in rev-vdW-DF2.", "r²SCAN+rVV10": -1.52, "HSE06": -1.26, "rev-vdW-DF2": -1.78}, {"member": "BP (F-43m)", "r²SCAN": 1.81, "HSE06": 2.34, "rev-vdW-DF2": 1.7}, {"member": "GaP (F-43m)", "r²SCAN": -0.64, "HSE06": -0.47, "rev-vdW-DF2": -0.97}, {"member": "Ga3AlP4 (P-43m)", "r²SCAN": -1.02, "HSE06": -0.88, "rev-vdW-DF2": -1.3}, {"member": "InAlP2 (P-4m2)", "r²SCAN": -1.99, "HSE06": -1.78, "rev-vdW-DF2": -2.25}, {"member": "AlP (F-43m)", "note": "The charge in mid-gap is +2 in r²SCAN, +2 in HSE06, 0 in rev-vdW-DF2.", "r²SCAN": -1.01, "HSE06": -0.84, "rev-vdW-DF2": -1.17}, {"member": "GaAl3P4 (P-43m)", "r²SCAN": -1.12, "HSE06": -0.96, "rev-vdW-DF2": -1.38}, {"member": "InAl3P4 (P-43m)", "r²SCAN": -1.52, "HSE06": -1.33, "rev-vdW-DF2": -1.76}], "agreement": {"margin": 0.1, "all methods": {"on_each_member's_sign": {"agree": 9, "disagree": 0}, "on_each_pair's_order": {"agree": 33, "disagree": 0, "too_close_to_tell": 3}}, "rev-vdW-DF2 against HSE06": {"on_each_member's_sign": {"agree": 9, "disagree": 0}, "on_each_pair's_order": {"agree": 33, "disagree": 0, "too_close_to_tell": 3}, "mean_difference": -0.468, "mean_absolute_difference_as_percent_of_the_mean_size": 36.9, "mean_absolute_difference_in_changes_between_members_as_percent_of_their_mean_size": 8.3}, "r²SCAN against HSE06": {"on_each_member's_sign": {"agree": 7, "disagree": 0}, "on_each_pair's_order": {"agree": 19, "disagree": 0, "too_close_to_tell": 2}, "mean_difference": -0.224, "mean_absolute_difference_as_percent_of_the_mean_size": 18.3, "mean_absolute_difference_in_changes_between_members_as_percent_of_their_mean_size": 9.1}, "r²SCAN+rVV10 against HSE06": {"on_each_member's_sign": {"agree": 2, "disagree": 0}, "on_each_pair's_order": {"agree": 1, "disagree": 0}, "mean_difference": -0.255, "mean_absolute_difference_as_percent_of_the_mean_size": 18.1, "mean_absolute_difference_in_changes_between_members_as_percent_of_their_mean_size": 3.3}}}]}